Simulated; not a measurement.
{"formula": "La2VAgN", "space_group": "P4/mmm", "property": "Bader charges", "method": {"name": "r²SCAN, with Bader's analysis of the density", "program": "our DFT code", "known_error": "In our tests on over 100 crystals, our DFT code's and VASP's mean charges of an element differed by 0.01 e in the median, and by about 0.3 e at most, in perchlorates, where our DFT code's match a calculation with all the electrons."}, "notes": ["A Bader charge is not an oxidation state: in a salt it's usually smaller, and in an alloy it also counts how the atoms share the space.", "Our own script averages the atoms' charges, and gives any maximum of the density on a bond between two like atoms of a non-metal or metalloid to those atoms.", "Electrons between the atoms, as in an electride, count as an atom's unless the density has a maximum there.", "The remaining notes are on the crystal's structure and ground state.", "r²SCAN can give a metal moments that are too large, or that the real one lacks, and can choose the wrong order."], "values": {"mean_charges_e": {"La": 1.37, "V": 0.43, "Ag": -1.34, "N": -1.82}, "mean_basin_volumes_Å3": {"La": 23.4, "V": 18.9, "Ag": 30.7, "N": 14.1}}, "structure": {"cell": {"a": 5.336, "c": 3.883}, "sites": [["La", "2e", 0, 0.5, 0.5], ["V", "1a", 0, 0, 0], ["Ag", "1c", 0.5, 0.5, 0], ["N", "1b", 0, 0, 0.5]], "relaxed_in": "r²SCAN", "starting_structure": "a calculated one from the Alexandria database"}, "ground_state": {"method": "r²SCAN", "program": "our DFT code", "energy_above_hull_meV_per_atom": 35, "magnetic_order": "ferromagnetic"}, "run_times": {"this_property": ["Our DFT code, r²SCAN single point with Bader charges (5 atoms, 800 k-points, spin-polarised): 60 s on 4 vCPUs (Intel Xeon)."]}}